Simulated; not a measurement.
{"material": "amorphous Si₀.₇Al₀.₃O₀.₇₄N₀.₇₄ on SiGe₃", "family": "amorphous insulators on silicon, germanium and other cubic channels", "design": {"channel": "SiGe3", "host": "Si", "guest": "Al", "share": 0.3, "nitrogen": 0.5}, "what": "one periodic stack of amorphous Si₀.₇Al₀.₃O₀.₇₄N₀.₇₄ and SiGe₃(001), with two interfaces", "formula": "Al19Ge64N53O53Si68", "method": "A stack is periodic, with two abrupt interfaces on SiGe₃(001), and has no native oxide, interlayer, hydrogen or fixed charge. The insulator has just enough extra anions to take the electrons of the faces' cut bonds. The channel is an unstrained, ordered cell of eight atoms, and not a random alloy. The insulator was melted and quenched between the faces by the learned potential PET-MAD, with every mass set to 25 u, under restraints that keep the channel whole, its back bonds free of anions, the anions apart and the film unpolarised. Then r²SCAN relaxed it for up to about eight steps at one k-point, with the channel's inner planes held, and lined up the two sides by the potentials at their atoms. The insulator's edges are medians over 6 cells of the glass alone, which PET-MAD quenched and r²SCAN relaxed. They are from PBE0 with 1/ε∞ of exact exchange, in one snapshot of PET-MAD's zero-point and 300 K vibrations. The channel's edges are HSE06's at r²SCAN's lattice, with the valence edge raised as spin–orbit coupling raises r²SCAN's. The code is our DFT code, but for the channel's lattice and spin–orbit shift and the glass's ε∞, which are VASP's.", "check_against_measurements": {"summary": "This method failed its check, against internal photoemission from one group on 12 channels and photoemission from seven groups on silicon. Between channels, a change in the insulator's conduction edge over the channel's valence edge was 0.68 eV off (root mean square), where 0.5 was allowed and predicting no change gives 0.70. A change of insulator was 0.69 eV off for electrons, against 0.64, and 0.87 for holes, against 0.92. Without silica, both were about twice as far off as predicting no change. Against internal photoemission, the conduction edges of insulators other than silica lay 0.5 eV too low on silicon, on average, and 0.5 eV too high on germanium. Barriers for holes were 0.7 eV too high on average, and Al₂O₃'s and HfO₂'s on silicon 0.9 to 2.3 eV too high. Nine of the alloy channels weren't compared, SiGe among them. The channel's gap, which the barrier for electrons subtracts, is unchecked, as are the density, the permittivity and the bonds.", "properties": {}}, "caveats": ["The potential feels no long-range field, and it sets where the ions near the interface end up, and so the interface's dipole. Melting eight pairs again in r²SCAN moved their mean barriers by up to 0.7 eV, and the standard errors leave that out.", "A stack has a gap if r²SCAN gives it over 0.3 eV at its one k-point. The others are averaged in, and the mean is unsound if they are the majority.", "By our own rule, a cell is partly crystallised if its cations' strongest Bragg peak is over half a perfect crystal's. Glassy ones have 0.15 to 0.4 of it, and some lie between.", "The hybrid's gaps of these glasses can miss those of real films by about 2 eV either way. Silica's is 9.9 eV against a measured 8.9 (Afanas'ev and Stesmans, 2000)."], "this_stack": {"electron_barrier_ev": null, "hole_barrier_ev": null, "r2scan_gap_at_one_k_point_ev": 0.024}, "mean_of_all_stacks": {"electron_barrier_ev": null, "hole_barrier_ev": null, "percent_with_a_gap": 20.0}, "partly_crystallised": false, "strongest_bragg_peak_of_the_cations": 0.175, "mean_atom_of_the_channel_faces": {"bonds_to_insulator_anions": 1.562, "bonds_to_insulator_cations": 0.125, "bonds_along_the_face": 0.25, "share_with_under_four_bonds": 0.25}, "largest_force_left_ev_angstrom": 0.088, "quench_ps": 13.8, "structure_from_learned_potential": {"lattice_angstrom": [[11.229, 0.0, 0.0], [0.0, 11.229, 0.0], [0.0, 0.0, 33.143]], "sites_fractional": [["Ge", 0.9709, 0.9961, 0.4279], ["Ge", 0.2724, 0.2438, 0.4209], ["Ge", 0.9833, 0.4787, 0.4067], ["Ge", 0.2792, 0.7889, 0.4204], ["Ge", 0.4866, 0.9425, 0.4164], ["Ge", 0.7657, 0.2565, 0.4248], ["Ge", 0.4507, 0.4916, 0.4343], ["Ge", 0.6711, 0.6796, 0.4338], ["Ge", 0.3895, 0.1112, 0.379], ["Ge", 0.3698, 0.6233, 0.3796], ["Ge", 0.8669, 0.1195, 0.378], ["Ge", 0.8577, 0.6432, 0.3848], ["Si", 0.1403, 0.3666, 0.3772], ["Si", 0.1233, 0.8918, 0.384], ["Si", 0.6163, 0.3865, 0.3892], ["Si", 0.6339, 0.8413, 0.3771], ["Si", 0.2476, 0.0023, 0.3393], ["Si", 0.2491, 0.4998, 0.3375], ["Si", 0.7421, 0.9896, 0.339], ["Si", 0.7463, 0.4993, 0.3425], ["Ge", 0.0002, 0.2482, 0.3387], ["Ge", 0.0024, 0.7559, 0.342], ["Ge", 0.5081, 0.2553, 0.3415], ["Ge", 0.4966, 0.7419, 0.3361], ["Ge", 0.1264, 0.1236, 0.2965], ["Ge", 0.3736, 0.3764, 0.2965], ["Ge", 0.1264, 0.6236, 0.2965], ["Ge", 0.3736, 0.8764, 0.2965], ["Ge", 0.6264, 0.1236, 0.2965], ["Ge", 0.8736, 0.3764, 0.2965], ["Ge", 0.6264, 0.6236, 0.2965], ["Ge", 0.8736, 0.8764, 0.2965], ["Ge", 0.0014, 0.9986, 0.2532], ["Ge", 0.2486, 0.2514, 0.2532], ["Ge", 0.0014, 0.4986, 0.2532], ["Ge", 0.2486, 0.7514, 0.2532], ["Ge", 0.5014, 0.9986, 0.2532], ["Ge", 0.7486, 0.2514, 0.2532], ["Ge", 0.5014, 0.4986, 0.2532], ["Ge", 0.7486, 0.7514, 0.2532], ["Ge", 0.3736, 0.1236, 0.2108], ["Ge", 0.3736, 0.6236, 0.2108], ["Ge", 0.8736, 0.1236, 0.2108], ["Ge", 0.8736, 0.6236, 0.2108], ["Si", 0.1264, 0.3764, 0.2108], ["Si", 0.1264, 0.8764, 0.2108], ["Si", 0.6264, 0.3764, 0.2108], ["Si", 0.6264, 0.8764, 0.2108], ["Si", 0.2486, 0.9986, 0.1694], ["Si", 0.2486, 0.4986, 0.1694], ["Si", 0.7486, 0.9986, 0.1694], ["Si", 0.7486, 0.4986, 0.1694], ["Ge", 0.0014, 0.2514, 0.1694], ["Ge", 0.0014, 0.7514, 0.1694], ["Ge", 0.5014, 0.2514, 0.1694], ["Ge", 0.5014, 0.7514, 0.1694], ["Ge", 0.1264, 0.1236, 0.1271], ["Ge", 0.3736, 0.3764, 0.1271], ["Ge", 0.1264, 0.6236, 0.1271], ["Ge", 0.3736, 0.8764, 0.1271], ["Ge", 0.6264, 0.1236, 0.1271], ["Ge", 0.8736, 0.3764, 0.1271], ["Ge", 0.6264, 0.6236, 0.1271], ["Ge", 0.8736, 0.8764, 0.1271], ["Ge", 0.0066, 0.9954, 0.0819], ["Ge", 0.2403, 0.263, 0.0829], ["Ge", 0.0036, 0.5001, 0.0787], ["Ge", 0.2502, 0.7521, 0.081], ["Ge", 0.4932, 0.0015, 0.0877], ["Ge", 0.7597, 0.2529, 0.0826], ["Ge", 0.503, 0.4992, 0.0832], ["Ge", 0.7514, 0.7508, 0.0851], ["Ge", 0.381, 0.1407, 0.0487], ["Ge", 0.3782, 0.6232, 0.0383], ["Ge", 0.8823, 0.1191, 0.0375], ["Ge", 0.8748, 0.6364, 0.0392], ["Si", 0.1365, 0.3834, 0.0312], ["Si", 0.1413, 0.8877, 0.0372], ["Si", 0.6421, 0.3891, 0.0425], ["Si", 0.6255, 0.8855, 0.049], ["Si", 0.2735, 0.0285, 0.001], ["Si", 0.2974, 0.4867, 0.989], ["Si", 0.6925, 0.0505, 0.0128], ["Si", 0.7347, 0.5283, 0.9973], ["Ge", 0.0211, 0.2239, 0.9902], ["Ge", 0.0042, 0.7671, 0.995], ["Ge", 0.5523, 0.2233, 0.0126], ["Ge", 0.5402, 0.7353, 0.0054], ["O", 0.6132, 0.8768, 0.768], ["O", 0.2974, 0.3606, 0.8185], ["O", 0.5064, 0.0384, 0.7252], ["Si", 0.0618, 0.4389, 0.5164], ["Si", 0.695, 0.4366, 0.8003], ["O", 0.9199, 0.4644, 0.5027], ["O", 0.9681, 0.9629, 0.6947], ["Si", 0.8337, 0.9865, 0.6732], ["O", 0.7834, 0.5352, 0.82], ["O", 0.8329, 0.11, 0.6455], ["Si", 0.7732, 0.4093, 0.6405], ["Al", 0.3326, 0.275, 0.8649], ["Al", 0.4905, 0.7754, 0.7847], ["N", 0.9083, 0.1792, 0.8553], ["Al", 0.0237, 0.3726, 0.6055], ["Al", 0.6845, 0.1592, 0.6701], ["O", 0.5338, 0.8058, 0.837], ["O", 0.5602, 0.8306, 0.6964], ["Al", 0.7428, 0.1691, 0.84], ["N", 0.6898, 0.7687, 0.4793], ["N", 0.2694, 0.6264, 0.5379], ["Al", 0.2909, 0.0545, 0.5656], ["N", 0.3853, 0.9818, 0.9695], ["N", 0.0323, 0.0623, 0.9188], ["Si", 0.2552, 0.6064, 0.4878], ["O", 0.3874, 0.5777, 0.8581], ["N", 0.6203, 0.6047, 0.8781], ["N", 0.3816, 0.4484, 0.741], ["N", 0.1531, 0.9226, 0.7311], ["N", 0.6436, 0.0014, 0.9677], ["O", 0.7665, 0.9889, 0.5058], ["N", 0.4539, 0.3798, 0.8933], ["N", 0.8019, 0.2249, 0.481], ["O", 0.9801, 0.7028, 0.7006], ["Si", 0.5442, 0.0769, 0.5983], ["Al", 0.4344, 0.3707, 0.7866], ["Si", 0.4163, 0.2434, 0.6583], ["Si", 0.1488, 0.2399, 0.648], ["Si", 0.681, 0.9492, 0.9202], ["N", 0.0377, 0.1378, 0.764], ["N", 0.2589, 0.9858, 0.8961], ["Si", 0.2717, 0.0466, 0.8502], ["Si", 0.4092, 0.3114, 0.9366], ["N", 0.1598, 0.0997, 0.5376], ["Al", 0.7781, 0.2414, 0.574], ["O", 0.6688, 0.477, 0.6147], ["O", 0.0305, 0.4616, 0.938], ["O", 0.8714, 0.3997, 0.8822], ["Si", 0.8618, 0.0972, 0.5042], ["Si", 0.5091, 0.0617, 0.9519], ["N", 0.2858, 0.5884, 0.6928], ["N", 0.0461, 0.2906, 0.4997], ["N", 0.2827, 0.2476, 0.9186], ["N", 0.5095, 0.7369, 0.5522], ["Si", 0.2697, 0.6801, 0.6509], ["Al", 0.0699, 0.826, 0.6963], ["Si", 0.4965, 0.7935, 0.5977], ["N", 0.8608, 0.649, 0.8902], ["O", 0.2252, 0.5912, 0.6167], ["N", 0.5434, 0.5861, 0.6924], ["O", 0.3763, 0.351, 0.4393], ["N", 0.896, 0.1268, 0.5541], ["Al", 0.671, 0.8838, 0.8183], ["Al", 0.6652, 0.7112, 0.5325], ["N", 0.9614, 0.8117, 0.9444], ["O", 0.3113, 0.0722, 0.7607], ["O", 0.1678, 0.1177, 0.9795], ["N", 0.5091, 0.2097, 0.9587], ["O", 0.146, 0.3711, 0.7457], ["O", 0.3796, 0.2146, 0.7042], ["O", 0.1109, 0.3795, 0.6518], ["N", 0.2108, 0.1404, 0.4537], ["Si", 0.074, 0.0504, 0.7224], ["Si", 0.91, 0.3292, 0.8422], ["N", 0.4145, 0.7544, 0.9097], ["N", 0.0757, 0.2121, 0.6048], ["Al", 0.0762, 0.0994, 0.8164], ["O", 0.4009, 0.3891, 0.9806], ["O", 0.1627, 0.795, 0.6512], ["N", 0.8626, 0.3454, 0.606], ["O", 0.845, 0.6687, 0.6361], ["Si", 0.1639, 0.6069, 0.5728], ["O", 0.5284, 0.9323, 0.6056], ["N", 0.8012, 0.8968, 0.6349], ["Si", 0.4238, 0.1414, 0.7428], ["N", 0.2653, 0.5407, 0.9435], ["O", 0.6665, 0.3256, 0.5529], ["Si", 0.609, 0.9417, 0.7234], ["Al", 0.378, 0.9079, 0.9179], ["O", 0.4349, 0.1036, 0.5674], ["Si", 0.7191, 0.9131, 0.4674], ["N", 0.9211, 0.2587, 0.9442], ["Si", 0.0454, 0.1027, 0.5731], ["O", 0.4833, 0.4754, 0.5648], ["Si", 0.6432, 0.593, 0.733], ["N", 0.534, 0.0046, 0.9035], ["O", 0.2902, 0.2101, 0.6354], ["Al", 0.3012, 0.6395, 0.8979], ["O", 0.7636, 0.7798, 0.5671], ["O", 0.6285, 0.2131, 0.8727], ["N", 0.6662, 0.8033, 0.9106], ["O", 0.4321, 0.3901, 0.6598], ["O", 0.4887, 0.232, 0.7724], ["Si", 0.8626, 0.6359, 0.6839], ["N", 0.5552, 0.4342, 0.8183], ["O", 0.6008, 0.9887, 0.4521], ["O", 0.6805, 0.5581, 0.5363], ["Si", 0.9102, 0.3347, 0.4804], ["Si", 0.2455, 0.5123, 0.7363], ["N", 0.0817, 0.4795, 0.5649], ["N", 0.7203, 0.3123, 0.679], ["O", 0.8297, 0.9144, 0.434], ["O", 0.6204, 0.7341, 0.6274], ["Si", 0.5464, 0.7451, 0.8843], ["N", 0.0995, 0.1763, 0.6933], ["N", 0.4065, 0.5675, 0.4798], ["N", 0.8499, 0.488, 0.6791], ["O", 0.7823, 0.3149, 0.8132], ["Si", 0.9872, 0.7297, 0.8967], ["Si", 0.1195, 0.5749, 0.9405], ["Al", 0.1607, 0.4206, 0.7996], ["O", 0.0909, 0.7362, 0.5779], ["Si", 0.7649, 0.7681, 0.6149], ["N", 0.1233, 0.6614, 0.8983], ["Si", 0.7651, 0.6449, 0.8509], ["O", 0.3549, 0.835, 0.7718], ["N", 0.8933, 0.3652, 0.4296], ["O", 0.1755, 0.1687, 0.8513], ["N", 0.7047, 0.4574, 0.7489], ["O", 0.2514, 0.9218, 0.5896], ["N", 0.5363, 0.1615, 0.6415], ["N", 0.7889, 0.4893, 0.9522], ["N", 0.2042, 0.722, 0.4601], ["Si", 0.4213, 0.4933, 0.6939], ["Si", 0.5066, 0.4927, 0.8638], ["Si", 0.6258, 0.4577, 0.5667], ["O", 0.9151, 0.3234, 0.7344], ["Si", 0.7991, 0.3879, 0.7141], ["O", 0.0906, 0.6366, 0.9846], ["Si", 0.2548, 0.9397, 0.77], ["O", 0.027, 0.3763, 0.8206], ["Si", 0.1224, 0.862, 0.5994], ["Al", 0.4312, 0.5963, 0.5378], ["N", 0.6571, 0.0365, 0.8299], ["Si", 0.9531, 0.9358, 0.9138], ["Si", 0.1148, 0.1523, 0.4915], ["N", 0.015, 0.9669, 0.5959], ["Si", 0.0478, 0.2651, 0.7333], ["O", 0.6875, 0.0962, 0.5844], ["O", 0.7659, 0.7662, 0.8252], ["Si", 0.8982, 0.4084, 0.9304], ["O", 0.7513, 0.6768, 0.7141], ["O", 0.5659, 0.649, 0.7691], ["N", 0.7227, 0.0223, 0.7048], ["N", 0.4022, 0.1283, 0.8461], ["Si", 0.9107, 0.1436, 0.908], ["N", 0.9902, 0.0609, 0.4779], ["O", 0.1869, 0.5618, 0.777], ["N", 0.1871, 0.9722, 0.8147], ["O", 0.9812, 0.8581, 0.8726], ["Al", 0.7271, 0.6426, 0.9267], ["Si", 0.5325, 0.718, 0.6684], ["N", 0.8174, 0.015, 0.911], ["Al", 0.1886, 0.1139, 0.9215], ["O", 0.1488, 0.5024, 0.4826], ["Si", 0.5445, 0.0981, 0.8603], ["Al", 0.8406, 0.0133, 0.5971], ["N", 0.6462, 0.6443, 0.9798], ["N", 0.4083, 0.737, 0.6385]]}, "structure_after_r2scan": {"lattice_angstrom": [[11.229, 0.0, 0.0], [0.0, 11.229, 0.0], [0.0, 0.0, 33.143]], "sites_fractional": [["Ge", 0.9634, 0.9933, 0.43], ["Ge", 0.2623, 0.2401, 0.4232], ["Ge", 0.9666, 0.4821, 0.4068], ["Ge", 0.2837, 0.7966, 0.4236], ["Ge", 0.4818, 0.9386, 0.4195], ["Ge", 0.7591, 0.2551, 0.4257], ["Ge", 0.4413, 0.4866, 0.4365], ["Ge", 0.6573, 0.669, 0.4401], ["Ge", 0.3857, 0.1095, 0.3795], ["Ge", 0.3676, 0.6226, 0.3807], ["Ge", 0.8649, 0.1185, 0.3788], ["Ge", 0.8449, 0.6531, 0.384], ["Si", 0.1327, 0.3692, 0.3788], ["Si", 0.121, 0.8876, 0.3849], ["Si", 0.6105, 0.3833, 0.3885], ["Si", 0.632, 0.8452, 0.3767], ["Si", 0.2456, 0.0001, 0.3399], ["Si", 0.2469, 0.4976, 0.3385], ["Si", 0.7419, 0.9895, 0.339], ["Si", 0.7438, 0.4983, 0.3431], ["Ge", 0.9977, 0.2483, 0.3393], ["Ge", 0.0004, 0.7541, 0.3421], ["Ge", 0.5037, 0.2526, 0.3414], ["Ge", 0.4957, 0.7415, 0.3368], ["Ge", 0.1264, 0.1236, 0.2965], ["Ge", 0.3736, 0.3764, 0.2965], ["Ge", 0.1264, 0.6236, 0.2965], ["Ge", 0.3736, 0.8764, 0.2965], ["Ge", 0.6264, 0.1236, 0.2965], ["Ge", 0.8736, 0.3764, 0.2965], ["Ge", 0.6264, 0.6236, 0.2965], ["Ge", 0.8736, 0.8764, 0.2965], ["Ge", 0.0014, 0.9986, 0.2532], ["Ge", 0.2486, 0.2514, 0.2532], ["Ge", 0.0014, 0.4986, 0.2532], ["Ge", 0.2486, 0.7514, 0.2532], ["Ge", 0.5014, 0.9986, 0.2532], ["Ge", 0.7486, 0.2514, 0.2532], ["Ge", 0.5014, 0.4986, 0.2532], ["Ge", 0.7486, 0.7514, 0.2532], ["Ge", 0.3736, 0.1236, 0.2108], ["Ge", 0.3736, 0.6236, 0.2108], ["Ge", 0.8736, 0.1236, 0.2108], ["Ge", 0.8736, 0.6236, 0.2108], ["Si", 0.1264, 0.3764, 0.2108], ["Si", 0.1264, 0.8764, 0.2108], ["Si", 0.6264, 0.3764, 0.2108], ["Si", 0.6264, 0.8764, 0.2108], ["Si", 0.2486, 0.9986, 0.1694], ["Si", 0.2486, 0.4986, 0.1694], ["Si", 0.7486, 0.9986, 0.1694], ["Si", 0.7486, 0.4986, 0.1694], ["Ge", 0.0014, 0.2514, 0.1694], ["Ge", 0.0014, 0.7514, 0.1694], ["Ge", 0.5014, 0.2514, 0.1694], ["Ge", 0.5014, 0.7514, 0.1694], ["Ge", 0.1264, 0.1236, 0.1271], ["Ge", 0.3736, 0.3764, 0.1271], ["Ge", 0.1264, 0.6236, 0.1271], ["Ge", 0.3736, 0.8764, 0.1271], ["Ge", 0.6264, 0.1236, 0.1271], ["Ge", 0.8736, 0.3764, 0.1271], ["Ge", 0.6264, 0.6236, 0.1271], ["Ge", 0.8736, 0.8764, 0.1271], ["Ge", 0.007, 0.9945, 0.082], ["Ge", 0.2389, 0.2627, 0.0834], ["Ge", 0.0028, 0.5007, 0.0792], ["Ge", 0.2492, 0.7505, 0.0816], ["Ge", 0.4936, 0.0005, 0.0884], ["Ge", 0.7587, 0.2528, 0.0831], ["Ge", 0.5028, 0.4991, 0.0836], ["Ge", 0.7507, 0.7492, 0.0857], ["Ge", 0.3782, 0.1374, 0.0494], ["Ge", 0.3751, 0.6209, 0.0389], ["Ge", 0.8787, 0.1167, 0.0383], ["Ge", 0.8715, 0.6342, 0.0394], ["Si", 0.1343, 0.3834, 0.0313], ["Si", 0.1402, 0.8842, 0.0372], ["Si", 0.6396, 0.3874, 0.0426], ["Si", 0.6253, 0.8844, 0.0497], ["Si", 0.2704, 0.0251, 0.0025], ["Si", 0.2925, 0.4842, 0.9899], ["Si", 0.6909, 0.048, 0.0134], ["Si", 0.7316, 0.527, 0.9979], ["Ge", 0.0118, 0.2266, 0.9915], ["Ge", 0.0006, 0.764, 0.996], ["Ge", 0.5484, 0.22, 0.0141], ["Ge", 0.5396, 0.732, 0.0077], ["O", 0.6006, 0.8751, 0.7687], ["O", 0.2906, 0.3589, 0.8194], ["O", 0.4894, 0.0325, 0.7254], ["Si", 0.0514, 0.4366, 0.5179], ["Si", 0.687, 0.4332, 0.801], ["O", 0.9102, 0.462, 0.5037], ["O", 0.9552, 0.9621, 0.6966], ["Si", 0.8207, 0.9856, 0.675], ["O", 0.7752, 0.531, 0.821], ["O", 0.8194, 0.1075, 0.6464], ["Si", 0.7627, 0.4068, 0.6427], ["Al", 0.3228, 0.2702, 0.8647], ["Al", 0.4796, 0.7737, 0.7856], ["N", 0.9051, 0.1758, 0.8555], ["Al", 0.0147, 0.3735, 0.6069], ["Al", 0.6707, 0.1562, 0.6711], ["O", 0.526, 0.8023, 0.8377], ["O", 0.5501, 0.8279, 0.6971], ["Al", 0.7377, 0.1648, 0.8399], ["N", 0.6805, 0.7671, 0.4821], ["N", 0.2588, 0.6244, 0.5397], ["Al", 0.2803, 0.0523, 0.5678], ["N", 0.3811, 0.9792, 0.97], ["N", 0.0282, 0.0595, 0.9189], ["Si", 0.2469, 0.6003, 0.49], ["O", 0.3787, 0.5695, 0.8602], ["N", 0.6129, 0.6017, 0.879], ["N", 0.372, 0.4465, 0.7419], ["N", 0.1397, 0.9197, 0.7329], ["N", 0.6408, 0.9994, 0.9683], ["O", 0.7594, 0.9864, 0.5075], ["N", 0.4475, 0.3735, 0.8937], ["N", 0.7951, 0.2222, 0.4813], ["O", 0.9693, 0.7005, 0.7017], ["Si", 0.5318, 0.0748, 0.5993], ["Al", 0.4259, 0.3674, 0.7869], ["Si", 0.4022, 0.2408, 0.6589], ["Si", 0.1365, 0.2378, 0.6501], ["Si", 0.6762, 0.9465, 0.9208], ["N", 0.0268, 0.1358, 0.7661], ["N", 0.2574, 0.9902, 0.8968], ["Si", 0.2641, 0.0482, 0.8499], ["Si", 0.4051, 0.3074, 0.9382], ["N", 0.1483, 0.0991, 0.5406], ["Al", 0.7656, 0.235, 0.5755], ["O", 0.6624, 0.4746, 0.6154], ["O", 0.0251, 0.457, 0.9379], ["O", 0.8616, 0.3953, 0.8829], ["Si", 0.8526, 0.0956, 0.5058], ["Si", 0.5055, 0.0586, 0.9531], ["N", 0.2749, 0.5878, 0.6941], ["N", 0.0371, 0.2887, 0.501], ["N", 0.2788, 0.244, 0.9195], ["N", 0.4974, 0.7346, 0.5538], ["Si", 0.2577, 0.6789, 0.6523], ["Al", 0.0567, 0.825, 0.6978], ["Si", 0.4842, 0.7921, 0.5992], ["N", 0.8537, 0.646, 0.8908], ["O", 0.2117, 0.5906, 0.6182], ["N", 0.5327, 0.5827, 0.6929], ["O", 0.3729, 0.3447, 0.4384], ["N", 0.8843, 0.1239, 0.5559], ["Al", 0.6626, 0.8795, 0.8184], ["Al", 0.6532, 0.7107, 0.5355], ["N", 0.9568, 0.809, 0.9452], ["O", 0.2974, 0.07, 0.7621], ["O", 0.1666, 0.1129, 0.9807], ["N", 0.5045, 0.2067, 0.9597], ["O", 0.1358, 0.3671, 0.7475], ["O", 0.3646, 0.2106, 0.7046], ["O", 0.1008, 0.3779, 0.653], ["N", 0.205, 0.1378, 0.4569], ["Si", 0.0612, 0.0482, 0.7244], ["Si", 0.9021, 0.3273, 0.8428], ["N", 0.4069, 0.7531, 0.9096], ["N", 0.0599, 0.2112, 0.6066], ["Al", 0.0615, 0.1026, 0.8194], ["O", 0.3967, 0.3873, 0.9811], ["O", 0.1493, 0.7946, 0.6522], ["N", 0.8525, 0.341, 0.6076], ["O", 0.8328, 0.6657, 0.6375], ["Si", 0.1513, 0.6063, 0.5744], ["O", 0.5157, 0.9308, 0.6069], ["N", 0.7892, 0.8942, 0.6372], ["Si", 0.4096, 0.1377, 0.7431], ["N", 0.2593, 0.5387, 0.9445], ["O", 0.6592, 0.3238, 0.5541], ["Si", 0.5957, 0.94, 0.7242], ["Al", 0.3755, 0.9067, 0.9186], ["O", 0.4241, 0.1018, 0.5677], ["Si", 0.7125, 0.9105, 0.4695], ["N", 0.914, 0.2559, 0.9449], ["Si", 0.0318, 0.099, 0.5751], ["O", 0.4738, 0.472, 0.5666], ["Si", 0.6313, 0.5904, 0.7338], ["N", 0.5283, 0.0024, 0.9045], ["O", 0.2759, 0.2059, 0.6358], ["Al", 0.2934, 0.6371, 0.8991], ["O", 0.7526, 0.7799, 0.569], ["O", 0.6232, 0.2107, 0.8726], ["N", 0.6596, 0.8005, 0.9112], ["O", 0.4179, 0.3873, 0.6603], ["O", 0.4774, 0.2278, 0.7724], ["Si", 0.8515, 0.6337, 0.6852], ["N", 0.5472, 0.43, 0.8192], ["O", 0.5927, 0.9853, 0.4555], ["O", 0.6696, 0.557, 0.5374], ["Si", 0.9025, 0.3332, 0.4809], ["Si", 0.237, 0.5117, 0.7375], ["N", 0.0701, 0.4782, 0.5663], ["N", 0.7111, 0.3085, 0.6802], ["O", 0.8218, 0.9125, 0.4359], ["O", 0.6081, 0.7321, 0.6284], ["Si", 0.5396, 0.7424, 0.885], ["N", 0.0864, 0.174, 0.695], ["N", 0.397, 0.5585, 0.4825], ["N", 0.8398, 0.4854, 0.6805], ["O", 0.7749, 0.3114, 0.8137], ["Si", 0.9805, 0.7261, 0.8975], ["Si", 0.1133, 0.5709, 0.9411], ["Al", 0.153, 0.4176, 0.8005], ["O", 0.0793, 0.7355, 0.5788], ["Si", 0.753, 0.7664, 0.6169], ["N", 0.117, 0.6585, 0.8991], ["Si", 0.7584, 0.6424, 0.8514], ["O", 0.3425, 0.8336, 0.7743], ["N", 0.8842, 0.3654, 0.4305], ["O", 0.1718, 0.1714, 0.8516], ["N", 0.6936, 0.4547, 0.7498], ["O", 0.24, 0.9193, 0.5912], ["N", 0.5233, 0.1601, 0.6423], ["N", 0.7846, 0.4873, 0.9528], ["N", 0.2073, 0.7106, 0.4582], ["Si", 0.4099, 0.4908, 0.6945], ["Si", 0.5006, 0.4896, 0.8643], ["Si", 0.6166, 0.4554, 0.5677], ["O", 0.9043, 0.3214, 0.7363], ["Si", 0.7894, 0.3854, 0.7156], ["O", 0.0827, 0.6318, 0.9849], ["Si", 0.2415, 0.9372, 0.7716], ["O", 0.0195, 0.3762, 0.8222], ["Si", 0.111, 0.8598, 0.6015], ["Al", 0.4206, 0.594, 0.5404], ["N", 0.6523, 0.0318, 0.8311], ["Si", 0.9481, 0.9326, 0.9146], ["Si", 0.1058, 0.1504, 0.4939], ["N", 0.0025, 0.9641, 0.5978], ["Si", 0.0368, 0.2624, 0.7353], ["O", 0.6752, 0.093, 0.5855], ["O", 0.7584, 0.7625, 0.8252], ["Si", 0.8919, 0.4056, 0.9307], ["O", 0.7405, 0.6738, 0.7155], ["O", 0.5541, 0.6469, 0.7699], ["N", 0.7095, 0.0224, 0.7065], ["N", 0.397, 0.1245, 0.8465], ["Si", 0.9054, 0.1401, 0.9088], ["N", 0.9822, 0.0586, 0.4799], ["O", 0.1784, 0.5596, 0.7784], ["N", 0.1746, 0.973, 0.8167], ["O", 0.9756, 0.8547, 0.8735], ["Al", 0.7214, 0.6405, 0.9277], ["Si", 0.5203, 0.7154, 0.6694], ["N", 0.813, 0.0123, 0.9118], ["Al", 0.1821, 0.1117, 0.9246], ["O", 0.1397, 0.4998, 0.4845], ["Si", 0.54, 0.0946, 0.8607], ["Al", 0.8281, 0.0084, 0.5988], ["N", 0.6443, 0.6434, 0.9809], ["N", 0.3959, 0.7355, 0.6398]]}, "definitions": "The barrier for holes is the channel's valence edge less the insulator's, and that for electrons is the insulator's conduction edge less the channel's. By our own rule, the glass's valence edge passes over one filled level for every 20 anions, which in oxides usually puts it 0.2 to 0.7 eV under the highest, and with nitrogen can put it further. Its conduction edge passes over up to as many empty levels that are spread over fewer than ten atoms.", "notes_on_the_results": {"why_null": "Most of this design's stacks have no gap, so charge can cross their interfaces and pin the line-up. The mean barriers are left null, as are those of each stack with no gap."}, "run_times": ["r²SCAN and HSE06 on the channel's crystal in our DFT code (8 atoms): 227 s on 16 vCPUs (AMD EPYC).", "melt, quench and vibrations of the glass with PET-MAD, 6 runs (124 atoms): 2,562 to 3,800 s each on 4 vCPUs (AMD EPYC).", "r²SCAN relaxation of the glass in our DFT code, 6 runs (124 atoms): 82 to 322 s each on 16 vCPUs (AMD EPYC, Intel Xeon).", "levels of the glass in our DFT code, once with HSE06 and twice with dielectric-dependent PBE0, 6 runs (124 atoms): 240 to 288 s each on 16 vCPUs (AMD EPYC).", "melt and quench of the insulator on the channel with PET-MAD, 10 runs (257 atoms): 611 to 1,524 s each on 16 vCPUs (AMD EPYC, Intel Xeon).", "r²SCAN relaxation of the stack in our DFT code, 10 runs (257 atoms): 231 to 495 s each on 16 vCPUs (AMD EPYC, Intel Xeon)."]}